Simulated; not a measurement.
{"formula": "BaYCuSeS2", "space_group": "Cmcm", "property": "infrared spectrum", "method": {"name": "r²SCAN, from the harmonic vibrations at Γ and the Born charges", "program": "dft", "known_error": "In our tests of r²SCAN on 200 measured infrared and Raman lines of 41 crystals, half of the frequencies were within 1.6% and nine in ten within 7%, soft ones worst, but no intensity was compared with a measurement."}, "notes": ["By symmetry, the optical modes are 5Ag + 4B1g + B2g + 5B3g, seen in Raman spectra alone; 6B1u + 6B2u + 4B3u, seen in infrared spectra alone; and 2Au, seen in neither.", "Only a few kinds of bond are examined in naming a mode's motion, so it may also stretch others.", "The lines are at their harmonic, transverse frequencies. Stability away from Γ wasn't calculated. Intensities are areas, averaged over directions and for a mole of the formula as it's written. A relative one has the largest as 100, and is null where symmetry forbids the line. Brackets give the direction of the field that is absorbed. Only the main shares of the kinetic energy are given.", "The remaining notes are on the crystal's structure and ground state.", "r²SCAN puts Cu's and Ag's filled d levels too high, so such a compound's gap is typically 0.6 to 1.1 eV too narrow, and can close."], "structure": {"cell": {"a": 4.056, "b": 13.781, "c": 10.526}, "sites": [["Ba", "4c", 0, 0.2439, 0.25], ["Y", "4a", 0, 0, 0], ["Cu", "4c", 0, 0.532, 0.25], ["Se", "4c", 0, 0.9259, 0.25], ["S", "8f", 0, 0.3732, 0.5679]], "relaxed_in": "r²SCAN", "starting_structure": "a calculated one from the Open Quantum Materials Database"}, "values": {"infrared_active_lines": 16, "strongest_line_cm-1": 197, "its_intensity_km_per_mol": 604, "total_intensity_km_per_mol": 1959, "highest_polar_longitudinal_frequency_cm-1": 291, "lines": [{"frequency_cm-1": 44, "symmetry": "B1u (∥ c)", "relative_intensity": 4, "raman_active": false, "kinetic_energy": "Ba 49%, Y 21%"}, {"frequency_cm-1": 57, "symmetry": "B1g", "relative_intensity": null, "raman_active": true, "kinetic_energy": "Ba 47%, Cu 31%, Se 21%"}, {"frequency_cm-1": 63, "symmetry": "Ag", "relative_intensity": null, "raman_active": true, "kinetic_energy": "Ba 46%, Cu 30%, Se 19%"}, {"frequency_cm-1": 63, "symmetry": "B3g", "relative_intensity": null, "raman_active": true, "kinetic_energy": "Ba 88%"}, {"frequency_cm-1": 77, "symmetry": "Au", "relative_intensity": null, "raman_active": false, "kinetic_energy": "Y 78%, S 22%"}, {"frequency_cm-1": 81, "symmetry": "B3u (∥ a)", "relative_intensity": 2, "raman_active": false, "kinetic_energy": "Cu 52%, Y 32%"}, {"frequency_cm-1": 89, "symmetry": "B1g", "relative_intensity": null, "raman_active": true, "kinetic_energy": "Ba 49%, Cu 45%"}, {"frequency_cm-1": 92, "symmetry": "B3u (∥ a)", "relative_intensity": 0, "raman_active": false, "kinetic_energy": "Ba 63%, Y 23%"}, {"frequency_cm-1": 103, "symmetry": "B3g", "relative_intensity": null, "raman_active": true, "kinetic_energy": "Cu 75%, S 16%"}, {"frequency_cm-1": 104, "symmetry": "B2u (∥ b)", "relative_intensity": 13, "raman_active": false, "kinetic_energy": "Cu 48%, Ba 30%"}, {"frequency_cm-1": 105, "symmetry": "B1u (∥ c)", "relative_intensity": 10, "raman_active": false, "kinetic_energy": "Cu 47%, Y 25%"}, {"frequency_cm-1": 109, "symmetry": "Ag", "relative_intensity": null, "raman_active": true, "kinetic_energy": "Ba 52%, Cu 37%"}, {"frequency_cm-1": 119, "symmetry": "B1u (∥ c)", "relative_intensity": 0, "raman_active": false, "kinetic_energy": "Y 49%, S 28%"}, {"frequency_cm-1": 126, "symmetry": "B2u (∥ b)", "relative_intensity": 15, "raman_active": false, "kinetic_energy": "Ba 37%, Y 35%"}, {"frequency_cm-1": 154, "symmetry": "B1g", "relative_intensity": null, "raman_active": true, "kinetic_energy": "Se 71%, Cu 24%"}, {"frequency_cm-1": 154, "symmetry": "B2u (∥ b)", "relative_intensity": 0, "raman_active": false, "kinetic_energy": "Y 42%, Se 34%"}, {"frequency_cm-1": 155, "symmetry": "B3u (∥ a)", "relative_intensity": 27, "raman_active": false, "kinetic_energy": "Se 68%, Cu 24%"}, {"frequency_cm-1": 166, "symmetry": "Ag", "relative_intensity": null, "raman_active": true, "kinetic_energy": "Se 71%, Cu 26%"}, {"frequency_cm-1": 179, "symmetry": "B3g", "relative_intensity": null, "raman_active": true, "kinetic_energy": "Se 93%"}, {"frequency_cm-1": 193, "symmetry": "Au", "relative_intensity": null, "raman_active": false, "kinetic_energy": "S 78%, Y 22%"}, {"frequency_cm-1": 193, "symmetry": "B2u (∥ b)", "relative_intensity": 8, "raman_active": false, "kinetic_energy": "Y 52%, Se 36%"}, {"frequency_cm-1": 195, "symmetry": "B1u (∥ c)", "relative_intensity": 78, "raman_active": false, "kinetic_energy": "Y 46%, Se 44%"}, {"frequency_cm-1": 197, "symmetry": "B3u (∥ a)", "relative_intensity": 100, "raman_active": false, "kinetic_energy": "S 75%, Y 19%"}, {"frequency_cm-1": 207, "symmetry": "B2g", "relative_intensity": null, "raman_active": true, "kinetic_energy": "S 100%"}, {"frequency_cm-1": 210, "symmetry": "B1g", "relative_intensity": null, "raman_active": true, "kinetic_energy": "S 97%"}, {"frequency_cm-1": 214, "symmetry": "B1u (∥ c)", "relative_intensity": 21, "raman_active": false, "kinetic_energy": "S 58%, Y 31%"}, {"frequency_cm-1": 240, "symmetry": "B3g", "relative_intensity": null, "raman_active": true, "kinetic_energy": "S 81%"}, {"frequency_cm-1": 249, "symmetry": "B2u (∥ b)", "relative_intensity": 43, "raman_active": false, "kinetic_energy": "S 67%, Y 26%"}, {"frequency_cm-1": 251, "symmetry": "B1u (∥ c)", "relative_intensity": 2, "raman_active": false, "kinetic_energy": "S 70%, Cu 19%", "motion": "stretches Cu–S"}, {"frequency_cm-1": 257, "symmetry": "Ag", "relative_intensity": null, "raman_active": true, "kinetic_energy": "S 92%", "motion": "stretches Cu–S"}, {"frequency_cm-1": 263, "symmetry": "B3g", "relative_intensity": null, "raman_active": true, "kinetic_energy": "S 89%", "motion": "stretches Cu–S"}, {"frequency_cm-1": 267, "symmetry": "Ag", "relative_intensity": null, "raman_active": true, "kinetic_energy": "S 96%"}, {"frequency_cm-1": 277, "symmetry": "B2u (∥ b)", "relative_intensity": 2, "raman_active": false, "kinetic_energy": "S 79%, Y 17%"}]}, "ground_state": {"method": "r²SCAN", "program": "dft", "energy_above_hull_meV_per_atom": 21, "magnetic_order": "none"}, "notes_on_the_results": {"notes": ["The Born charges, as means over directions and each element's atoms, are 2.92 for Ba, 3.74 for Y, 0.35 for Cu, −2.25 for Se and −2.38 for S. A line's dipole needn't follow from the mean Born charges, since their principal values run from 2.35 to 3.70 for Ba, from 2.16 to 4.72 for Y, from −2.88 to −1.90 for Se and from −2.79 to −1.80 for S."]}, "run_times": {"this_property": ["r²SCAN DFPT Γ-point phonons, permittivity and Born charges with their ground state (12 atoms, 96 k-points, further k-points of its own for the field's response): 1.7 min on 16 vCPUs (AMD EPYC)."]}}